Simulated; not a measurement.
{"material": "amorphous Si₈₆Mg₁₄ oxide", "family": "silicate glasses and oxynitrides", "design": {"base": "Si", "second": "Mg", "second_percent": 14, "third": null, "third_percent": 0, "fourth": null, "fourth_percent": 0, "nitrogen": 0}, "nominal_atomic_percent": {"Mg": 4.9, "O": 65.03, "Si": 30.07}, "method": "One cell of this glass, which learned potentials quenched from the melt and DFT then relaxed. One cell's values scatter about the glass's. Springs kept the hot anions from pairing. So fast a quench leaves more disorder than a real glass has, and the composition may really crystallise or unmix. VASP then calculated the cells in r²SCAN+rVV10 at one k-point, without spin. A cell counts as relaxed if no force is over 0.15 eV/Å. A learned potential proposes how the ions follow a strain or a field, and directions in which it slides are pinned. That can leave one cell's modulus a fifth too high. The moduli are Voigt's averages, an upper bound. Neighbours are counted within 1.32 times the cation's usual distance to its three nearest anions, and their means are over the cations. The mean bond length averages each kind of bond's median. The formation energy is from the elements' crystals and molecules, whose runs had their own cutoff and k-meshes, with no correction. The electrons' responses are plain r²SCAN's. The spectrum is of independent electrons on a finer mesh, with the empty bands raised by HSE06's shift. Tauc's line is fitted where α is 30,000 to 200,000 per cm, and no gap is given where it ends well below the cells' lowest transitions. The index is at 633 nm, from ε∞ in a finite field, with that spectrum's dispersion.", "check_against_measurements": {"summary": "Against measurements on dense films and bulk glasses of oxides and oxynitrides, this method's mean error, and its root-mean-square error in a change, were: density 1% low and 5% (45 cases); Young's modulus 18% low and 21% (29 cases); index 1% high and 3% (34 cases); dielectric constant κ 3% low and 37% (76 cases); Tauc gap 13% low and 23% (31 cases, and 1 with no value). Over amorphous materials of all sorts, they were 1% high and 2% for 50 bond lengths, and 1% high and 13% for 53 coordination numbers. No formation energy or thermal conductivity was compared.", "properties": {"density": {"bar": "met", "least_change_taken_as_resolved": "12%"}, "Young's modulus": {"bar": "missed, with an error in a change of 21% (23% among films), against a bar of 11% and 64% for predicting no change", "least_change_taken_as_resolved": "26%"}, "refractive index": {"bar": "missed, with an error in a change of 4.1% among films, against a bar of 3.5% and 19% for predicting no change", "least_change_taken_as_resolved": "7%"}, "dielectric constant κ": {"bar": "missed, with an error in a change of 37% (45% among films), against a bar of 15% and 90% for predicting no change", "least_change_taken_as_resolved": "57%"}, "Tauc gap": {"bar": "missed, with an error in a change of 23%, against a bar of 9% and 39% for predicting no change", "least_change_taken_as_resolved": "26%"}, "mean bond length": {"bar": "missed, with an error in a change of 2.7% among films, against a bar of 2% and 22% for predicting no change", "least_change_taken_as_resolved": "4%"}, "mean coordination number": {"bar": "missed, with an error in a change of 13% (15% among films), against a bar of 10% and 69% for predicting no change", "least_change_taken_as_resolved": "17%"}}}, "atoms_in_the_cell": {"Mg": 5, "O": 65, "Si": 30}, "density_g_per_cm3": 2.296, "youngs_modulus_gpa": 72.663, "mean_coordination": 4.086, "mean_bond_length_angstrom": 1.685, "formation_energy_ev_per_atom": -2.958, "static_dielectric_constant": 4.29, "refractive_index": 1.484, "tauc_gap_ev": 6.984, "bulk_modulus_gpa": 44.836, "shear_modulus_gpa": 29.54, "electronic_dielectric_constant": 2.178, "hse06_gap_between_levels_at_gamma_ev": 5.707, "failures": [], "structure_from_the_learned_potential": {"cubic_cell_side_angstrom": 11.349, "positions_angstrom": {"Mg": [[9.66, 7.428, 6.895], [9.623, 7.307, 3.929], [0.18, 5.063, 1.041], [11.307, 5.063, 9.424], [1.77, 0.206, 7.141]], "O": [[9.75, 8.62, 2.07], [8.327, 4.86, 3.654], [3.351, 10.08, 6.423], [2.198, 1.858, 8.551], [10.298, 4.55, 11.022], [7.871, 9.764, 6.023], [3.328, 8.637, 9.417], [2.919, 7.175, 0.658], [7.099, 5.484, 8.77], [1.413, 5.435, 10.797], [1.641, 8.215, 7.52], [1.564, 10.549, 8.713], [6.006, 5.178, 6.446], [9.601, 6.089, 5.553], [10.62, 10.987, 0.968], [7.751, 0.929, 5.227], [0.625, 1.565, 6.583], [10.655, 3.873, 4.847], [0.863, 8.935, 1.155], [5.332, 9.786, 7.942], [10.428, 8.489, 5.296], [1.737, 3.53, 4.038], [3.363, 9.623, 1.269], [5.338, 0.16, 5.742], [2.083, 4.798, 1.772], [8.43, 3.952, 1.28], [0.901, 1.283, 10.911], [0.608, 8.398, 9.896], [10.4, 6.701, 8.625], [2.115, 7.774, 3.0], [8.086, 6.588, 1.495], [10.329, 5.764, 2.367], [5.101, 7.137, 8.084], [8.111, 3.362, 10.066], [7.424, 7.401, 6.847], [5.438, 2.635, 0.891], [1.122, 10.023, 5.667], [5.562, 8.841, 5.486], [9.793, 1.985, 0.227], [1.397, 4.039, 6.642], [10.058, 11.12, 5.415], [6.779, 3.024, 7.822], [11.344, 10.142, 3.361], [3.895, 0.722, 1.775], [5.842, 2.751, 5.411], [8.265, 3.789, 5.953], [5.873, 8.553, 10.147], [2.879, 7.754, 5.348], [11.322, 3.343, 8.682], [5.559, 10.725, 0.22], [4.005, 3.143, 2.905], [3.456, 5.59, 3.807], [9.619, 9.137, 8.634], [7.757, 7.836, 4.176], [1.067, 5.926, 4.748], [3.243, 0.154, 10.612], [7.531, 9.049, 0.738], [4.13, 4.948, 0.194], [8.695, 0.146, 7.668], [3.151, 2.691, 10.829], [7.675, 10.503, 9.911], [10.166, 0.066, 9.803], [5.483, 3.641, 9.855], [5.895, 1.308, 3.309], [9.596, 7.815, 10.954]], "Si": [[2.865, 4.223, 3.136], [7.15, 8.41, 5.484], [2.342, 8.403, 1.521], [6.717, 3.705, 6.363], [10.738, 0.76, 11.136], [2.327, 1.446, 10.147], [2.211, 8.92, 6.199], [6.393, 6.313, 7.549], [8.6, 11.196, 6.08], [9.233, 4.65, 5.01], [1.789, 9.019, 8.958], [9.174, 3.448, 11.272], [4.849, 1.938, 2.24], [6.661, 9.739, 10.919], [10.417, 8.002, 9.57], [0.834, 4.32, 5.147], [4.986, 10.067, 6.376], [2.682, 5.608, 0.39], [10.988, 9.709, 1.861], [6.908, 3.893, 9.169], [2.375, 6.737, 4.215], [9.011, 10.651, 9.004], [3.993, 10.961, 0.598], [4.553, 3.434, 11.123], [6.204, 1.261, 4.903], [4.859, 8.53, 8.898], [8.796, 5.256, 2.157], [11.009, 9.926, 4.929], [0.94, 2.725, 7.61], [8.705, 7.978, 0.955]]}}, "structure_relaxed_by_dft": {"cubic_cell_side_angstrom": 11.317, "positions_angstrom": {"Mg": [[9.661, 7.412, 6.875], [9.613, 7.276, 3.92], [0.176, 5.055, 1.039], [11.272, 5.04, 9.396], [1.781, 0.204, 7.112]], "O": [[9.731, 8.586, 2.079], [8.287, 4.843, 3.649], [3.348, 10.047, 6.431], [2.19, 1.853, 8.525], [10.247, 4.562, 10.993], [7.861, 9.741, 5.992], [3.319, 8.615, 9.397], [2.906, 7.153, 0.649], [7.096, 5.464, 8.732], [1.412, 5.404, 10.754], [1.622, 8.182, 7.505], [1.55, 10.524, 8.688], [5.982, 5.171, 6.417], [9.575, 6.066, 5.545], [10.569, 10.952, 0.963], [7.731, 0.939, 5.201], [0.626, 1.559, 6.551], [10.618, 3.848, 4.827], [0.861, 8.914, 1.139], [5.337, 9.762, 7.933], [10.42, 8.465, 5.28], [1.74, 3.515, 4.04], [3.365, 9.592, 1.27], [5.324, 0.165, 5.731], [2.069, 4.787, 1.771], [8.382, 3.932, 1.276], [0.906, 1.274, 10.898], [0.602, 8.37, 9.881], [10.366, 6.671, 8.605], [2.095, 7.751, 2.991], [8.047, 6.568, 1.48], [10.286, 5.747, 2.37], [5.086, 7.115, 8.063], [8.083, 3.334, 10.027], [7.411, 7.389, 6.826], [5.44, 2.611, 0.873], [1.131, 10.009, 5.662], [5.551, 8.817, 5.469], [9.77, 1.988, 0.233], [1.376, 4.036, 6.641], [10.041, 11.1, 5.395], [6.736, 3.0, 7.788], [0.024, 10.12, 3.349], [3.856, 0.731, 1.765], [5.805, 2.749, 5.371], [8.235, 3.766, 5.943], [5.862, 8.525, 10.14], [2.88, 7.734, 5.338], [11.27, 3.306, 8.677], [5.551, 10.718, 0.224], [4.0, 3.138, 2.885], [3.456, 5.577, 3.804], [9.596, 9.115, 8.597], [7.75, 7.807, 4.15], [1.057, 5.909, 4.734], [3.242, 0.144, 10.567], [7.514, 9.05, 0.765], [4.13, 4.93, 0.218], [8.665, 0.159, 7.641], [3.14, 2.685, 10.8], [7.658, 10.475, 9.884], [10.143, 0.074, 9.768], [5.456, 3.646, 9.811], [5.88, 1.284, 3.282], [9.553, 7.809, 10.924]], "Si": [[2.861, 4.212, 3.131], [7.138, 8.386, 5.457], [2.337, 8.379, 1.512], [6.681, 3.693, 6.333], [10.707, 0.76, 11.105], [2.323, 1.436, 10.118], [2.206, 8.893, 6.192], [6.381, 6.3, 7.521], [8.581, 11.177, 6.054], [9.199, 4.628, 4.999], [1.779, 8.993, 8.942], [9.137, 3.441, 11.236], [4.836, 1.928, 2.222], [6.647, 9.722, 10.902], [10.381, 7.978, 9.544], [0.824, 4.302, 5.138], [4.983, 10.041, 6.369], [2.678, 5.585, 0.384], [10.958, 9.682, 1.856], [6.884, 3.874, 9.13], [2.369, 6.72, 4.206], [8.987, 10.628, 8.971], [3.982, 10.932, 0.595], [4.547, 3.422, 11.089], [6.183, 1.258, 4.877], [4.852, 8.505, 8.886], [8.748, 5.237, 2.15], [10.994, 9.908, 4.913], [0.929, 2.708, 7.597], [8.674, 7.962, 0.964]]}}, "run_times": ["melt and quench on the learned potential PET-MAD-S 1.6, 6 runs (100 atoms): 2,757 to 3,868 s each on 4 vCPUs (Intel Xeon).", "r²SCAN+rVV10 relaxation in VASP, 6 runs (100 atoms): 273 to 364 s each on 16 vCPUs (AMD EPYC, Intel Xeon).", "r²SCAN response to a field in VASP, 4 runs (100 atoms): 958 to 1,609 s each on 16 vCPUs (AMD EPYC, Intel Xeon).", "r²SCAN response to a field in VASP (again, by damped steps, as the Born charges had missed their sum rule), 3 runs (100 atoms): 1,329 to 2,135 s each on 16 vCPUs (AMD EPYC).", "r²SCAN+rVV10 force constants in VASP, 4 runs (100 atoms): 451 to 747 s each on 16 vCPUs (AMD EPYC, Intel Xeon).", "r²SCAN+rVV10 elastic constants in VASP, 6 runs (100 atoms): 650 to 953 s each on 16 vCPUs (AMD EPYC, Intel Xeon).", "HSE06 levels in VASP, 4 runs (100 atoms): 122 to 197 s each on 16 vCPUs (AMD EPYC, Intel Xeon).", "r²SCAN optical spectrum in VASP, 4 runs (100 atoms): 423 to 802 s each on 16 vCPUs (AMD EPYC, Intel Xeon)."]}